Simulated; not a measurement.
{"formula": "CsRb2Cd2Cl7", "space_group": "I4/mmm", "property": "band gap", "method": {"name": "HSE06, without phonons or spin–orbit coupling, but for the values that name the coupling", "program": "dft", "known_error": "In our tests on 31 oxides and halides of Zn, Cd, Ga, In, Ge, Sn or Sb, HSE06's gap was nearly always narrower than the measured one, by 0.55 eV on average."}, "notes": ["Coordinates of k are in the reciprocal axes of the conventional cell."], "structure": {"cell": {"a": 5.201, "c": 26.413}, "sites": [["Cs", "2a", 0, 0, 0], ["Rb", "4e", 0, 0, 0.1809], ["Cd", "4e", 0, 0, 0.3996], ["Cl", "2b", 0, 0, 0.5], ["Cl", "4e", 0, 0, 0.3026], ["Cl", "8g", 0, 0.5, 0.0972]], "relaxed_in": "r²SCAN+rVV10", "starting_structure": "a calculated one from the Alexandria database"}, "values": {"band_gap_eV": 3.9, "gap_type": "indirect", "valence_top_at": "zone-boundary point k = (0.5, 0.5, 0.5)", "conduction_bottom_at": "Γ", "least_direct_gap_eV": 4.42, "least_direct_gap_at": "Γ", "band_gap_with_spin_orbit_eV": 3.89}, "ground_state": {"method": "r²SCAN+rVV10", "program": "dft", "energy_above_hull_meV_per_atom": 7, "band_gap_eV": 3.19, "magnetic_order": "none"}, "notes_on_the_results": {"notes": ["The gap with spin–orbit coupling is HSE06's, less the 0.01 eV that the coupling takes from the gap in r²SCAN on this structure."]}, "run_times": {"this_property": ["HSE06 single point with band energies (12 atoms, 25 k-points, bands at 4 k-points): 10 s on 16 vCPUs (AMD EPYC).", "r²SCAN single point, 2 runs (12 atoms): 10 s (100 k-points) and 12 s (25 k-points) on 4 vCPUs (Intel Xeon).", "r²SCAN single point with band energies, 2 runs (12 atoms, 25 k-points): 9 s (bands at 11 k-points) and 12 s (bands at 31 k-points) on 4 vCPUs (Intel Xeon).", "r²SCAN+SOC single point with band energies (12 atoms, 25 k-points, with a search for the band edges over many further k-points): 13 s on 16 vCPUs (Intel Xeon).", "Together these used 9.0 vCPU-minutes.", "Of these, the runs added for a study of the band edges with spin–orbit coupling (methods run: r²SCAN, r²SCAN+SOC) used 6.3 vCPU-minutes.", "A calculation may also rest on runs that weren't added for it."]}}